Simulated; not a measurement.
{"series": "The ions of WOₙF2, in the gas", "what_changes": "the number of O ligands, n", "about": "These values are gathered from the members' own records, and the series may have further members that aren't given here. A pair of members is compared in the methods that have both. The methods disagree on it if two put it in opposite orders, each by more than any stated margin, and it's otherwise too close to tell if one is within that margin. Signs are counted likewise. A percentage is null where the mean size is within the margin. Agreement between methods doesn't show that they're right.", "quantities": [{"quantity": "the vertical ionisation energy, in eV", "methods_and_checks": ["Single points in PySCF, in a triple-zeta basis with diffuse functions (quadruple zeta for CCSD(T)), on ωB97X-D3(BJ) structures, with a shared spin–orbit shift and, unless the value is vertical, zero-point energy. A member may never have been made. The check that follows covers only the members that are marked as within it. On 24 measured vertical ionisation energies of transition metals' compounds (d⁰ and d¹⁰ halides and oxides, metallocenes and two carbonyls), ωB97M-V is off by a mean of 0.22 eV (2.3%), which passes the limit of 5% that was set beforehand, as do its trends."], "members": [{"member": "WF2", "note": "The methods disagree on the spin of WF2: the singlet is lower in r²SCAN-D4, by up to 0.13 eV. The relaxed WF2 is taken as the triplet in every method. The methods disagree on the spin of WF2: the quintet is lower in r²SCAN-D4, by up to 0.09 eV. The relaxed WF2 is taken as the triplet in every method.", "ωB97M-V": 8.87, "PBE0-D3(BJ)": 8.48, "r²SCAN-D4": 8.24, "B2GP-PLYP-D3(BJ)": 8.66, "CCSD(T)": 8.62}, {"member": "WOF2", "ωB97M-V": 9.46, "PBE0-D3(BJ)": 9.28, "r²SCAN-D4": 9.12, "B2GP-PLYP-D3(BJ)": 9.3, "CCSD(T)": 9.35}, {"member": "WO2F2", "note": "In the reference determinant of B2GP-PLYP-D3(BJ), WO2F2⁺ at the neutral's structure is a mixture of spins (⟨S²⟩ is 0.93, against 0.75 for a pure doublet), which makes B2GP-PLYP-D3(BJ) less sure.", "ωB97M-V": 12.23, "PBE0-D3(BJ)": 12.07, "r²SCAN-D4": 11.95, "B2GP-PLYP-D3(BJ)": 12.61, "CCSD(T)": 12.33}], "agreement": {"margin": 0.05, "all methods": {"on_each_member's_sign": {"agree": 3, "disagree": 0}, "on_each_pair's_order": {"agree": 3, "disagree": 0}}, "PBE0-D3(BJ) against ωB97M-V": {"on_each_member's_sign": {"agree": 3, "disagree": 0}, "on_each_pair's_order": {"agree": 3, "disagree": 0}, "mean_difference": -0.243, "mean_absolute_difference_as_percent_of_the_mean_size": 2.4, "mean_absolute_difference_in_changes_between_members_as_percent_of_their_mean_size": 6.8}, "r²SCAN-D4 against ωB97M-V": {"on_each_member's_sign": {"agree": 3, "disagree": 0}, "on_each_pair's_order": {"agree": 3, "disagree": 0}, "mean_difference": -0.417, "mean_absolute_difference_as_percent_of_the_mean_size": 4.1, "mean_absolute_difference_in_changes_between_members_as_percent_of_their_mean_size": 10.4}, "B2GP-PLYP-D3(BJ) against ωB97M-V": {"on_each_member's_sign": {"agree": 3, "disagree": 0}, "on_each_pair's_order": {"agree": 3, "disagree": 0}, "mean_difference": 0.00333, "mean_absolute_difference_as_percent_of_the_mean_size": 2.5, "mean_absolute_difference_in_changes_between_members_as_percent_of_their_mean_size": 17.6}, "CCSD(T) against ωB97M-V": {"on_each_member's_sign": {"agree": 3, "disagree": 0}, "on_each_pair's_order": {"agree": 3, "disagree": 0}, "mean_difference": -0.0867, "mean_absolute_difference_as_percent_of_the_mean_size": 1.5, "mean_absolute_difference_in_changes_between_members_as_percent_of_their_mean_size": 10.4}}}, {"quantity": "the adiabatic ionisation energy, in eV", "methods_and_checks": ["Single points in PySCF, in a triple-zeta basis with diffuse functions (quadruple zeta for CCSD(T)), on ωB97X-D3(BJ) structures, with a shared spin–orbit shift and, unless the value is vertical, zero-point energy. A member may never have been made. Each ion has the lowest form that any start reached. Other isomers weren't searched for, and may lie lower. The check that follows covers only the members that are marked as within it. On 23 measured adiabatic ionisation energies of transition metals' compounds (small oxides, carbonyls, Cp compounds and three monofluorides), ωB97M-V is off by a mean of 0.22 eV (2.9%), which passes the limit of 5% that was set beforehand, as do its trends."], "members": [{"member": "WF2", "note": "The methods disagree on the spin of WF2: the singlet is lower in r²SCAN-D4, by up to 0.13 eV. The relaxed WF2 is taken as the triplet in every method. The methods disagree on the spin of WF2: the quintet is lower in r²SCAN-D4, by up to 0.09 eV. The relaxed WF2 is taken as the triplet in every method.", "ωB97M-V": 8.76, "PBE0-D3(BJ)": 8.36, "r²SCAN-D4": 8.12, "B2GP-PLYP-D3(BJ)": 8.57, "CCSD(T)": 8.54}, {"member": "WOF2", "ωB97M-V": 9.32, "PBE0-D3(BJ)": 9.12, "r²SCAN-D4": 8.98, "B2GP-PLYP-D3(BJ)": 9.18, "CCSD(T)": 9.27}, {"member": "WO2F2", "ωB97M-V": 11.9, "PBE0-D3(BJ)": 11.76, "r²SCAN-D4": 11.67, "B2GP-PLYP-D3(BJ)": 12.2, "CCSD(T)": 12.01}], "agreement": {"margin": 0.05, "all methods": {"on_each_member's_sign": {"agree": 3, "disagree": 0}, "on_each_pair's_order": {"agree": 3, "disagree": 0}}, "PBE0-D3(BJ) against ωB97M-V": {"on_each_member's_sign": {"agree": 3, "disagree": 0}, "on_each_pair's_order": {"agree": 3, "disagree": 0}, "mean_difference": -0.247, "mean_absolute_difference_as_percent_of_the_mean_size": 2.5, "mean_absolute_difference_in_changes_between_members_as_percent_of_their_mean_size": 8.3}, "r²SCAN-D4 against ωB97M-V": {"on_each_member's_sign": {"agree": 3, "disagree": 0}, "on_each_pair's_order": {"agree": 3, "disagree": 0}, "mean_difference": -0.403, "mean_absolute_difference_as_percent_of_the_mean_size": 4.0, "mean_absolute_difference_in_changes_between_members_as_percent_of_their_mean_size": 13.1}, "B2GP-PLYP-D3(BJ) against ωB97M-V": {"on_each_member's_sign": {"agree": 3, "disagree": 0}, "on_each_pair's_order": {"agree": 3, "disagree": 0}, "mean_difference": -0.01, "mean_absolute_difference_as_percent_of_the_mean_size": 2.1, "mean_absolute_difference_in_changes_between_members_as_percent_of_their_mean_size": 15.6}, "CCSD(T) against ωB97M-V": {"on_each_member's_sign": {"agree": 3, "disagree": 0}, "on_each_pair's_order": {"agree": 3, "disagree": 0}, "mean_difference": -0.0533, "mean_absolute_difference_as_percent_of_the_mean_size": 1.3, "mean_absolute_difference_in_changes_between_members_as_percent_of_their_mean_size": 10.5}}}, {"quantity": "the adiabatic electron affinity, in eV", "methods_and_checks": ["Single points in PySCF, in a triple-zeta basis with diffuse functions (quadruple zeta for CCSD(T)), on ωB97X-D3(BJ) structures, with a shared spin–orbit shift and, unless the value is vertical, zero-point energy. A member may never have been made. Each ion has the lowest form that any start reached. Other isomers weren't searched for, and may lie lower. The check that follows covers only the members that are marked as within it. On 36 measured adiabatic electron affinities of transition metals' compounds (mostly oxides and carbonyls, with only two halides), ωB97M-V is off by a mean of 0.20 eV (9.8%), which passes the limit of 12% that was set beforehand, as do its trends."], "members": [{"member": "WF2", "note": "The methods disagree on the spin of WF2: the singlet is lower in r²SCAN-D4, by up to 0.13 eV. The relaxed WF2 is taken as the triplet in every method. The methods disagree on the spin of WF2: the quintet is lower in r²SCAN-D4, by up to 0.09 eV. The relaxed WF2 is taken as the triplet in every method. Its own record has more doubts.", "ωB97M-V": 0.95, "PBE0-D3(BJ)": 1.06, "r²SCAN-D4": 1.07, "B2GP-PLYP-D3(BJ)": 0.96, "CCSD(T)": 1.07}, {"member": "WOF2", "ωB97M-V": 1.51, "PBE0-D3(BJ)": 1.53, "r²SCAN-D4": 1.49, "B2GP-PLYP-D3(BJ)": 1.47, "CCSD(T)": 1.52}, {"member": "WO2F2", "ωB97M-V": 1.8, "PBE0-D3(BJ)": 1.66, "r²SCAN-D4": 1.55, "B2GP-PLYP-D3(BJ)": 1.53, "CCSD(T)": 1.67}], "agreement": {"margin": 0.05, "all methods": {"on_each_member's_sign": {"agree": 3, "disagree": 0}, "on_each_pair's_order": {"agree": 3, "disagree": 0}}, "PBE0-D3(BJ) against ωB97M-V": {"on_each_member's_sign": {"agree": 3, "disagree": 0}, "on_each_pair's_order": {"agree": 3, "disagree": 0}, "mean_difference": -0.00333, "mean_absolute_difference_as_percent_of_the_mean_size": 6.3, "mean_absolute_difference_in_changes_between_members_as_percent_of_their_mean_size": 29.4}, "r²SCAN-D4 against ωB97M-V": {"on_each_member's_sign": {"agree": 3, "disagree": 0}, "on_each_pair's_order": {"agree": 3, "disagree": 0}, "mean_difference": -0.05, "mean_absolute_difference_as_percent_of_the_mean_size": 9.2, "mean_absolute_difference_in_changes_between_members_as_percent_of_their_mean_size": 43.5}, "B2GP-PLYP-D3(BJ) against ωB97M-V": {"on_each_member's_sign": {"agree": 3, "disagree": 0}, "on_each_pair's_order": {"agree": 3, "disagree": 0}, "mean_difference": -0.1, "mean_absolute_difference_as_percent_of_the_mean_size": 7.5, "mean_absolute_difference_in_changes_between_members_as_percent_of_their_mean_size": 32.9}, "CCSD(T) against ωB97M-V": {"on_each_member's_sign": {"agree": 3, "disagree": 0}, "on_each_pair's_order": {"agree": 3, "disagree": 0}, "mean_difference": 0.0, "mean_absolute_difference_as_percent_of_the_mean_size": 6.1, "mean_absolute_difference_in_changes_between_members_as_percent_of_their_mean_size": 29.4}}}, {"quantity": "the peak of the total cross section for ionisation by electrons, in Å²", "methods_and_checks": ["The binary-encounter-Bethe (BEB) model, on PySCF's Hartree–Fock orbitals with its threshold moved to DFT's ionisation energy, or on G₀W₀'s levels from ωB97X-D3(BJ). Both have core potentials beyond Ne. On 1 measured peak cross section of a transition metal's compound, BEB on Hartree–Fock's levels is off by 0.30 Å² (2.0%), but that is too few to judge."], "members": [{"member": "WF2", "note": "The methods disagree on the spin of WF2: the singlet is lower in r²SCAN-D4, by up to 0.13 eV. The relaxed WF2 is taken as the triplet in every method. The methods disagree on the spin of WF2: the quintet is lower in r²SCAN-D4, by up to 0.09 eV. The relaxed WF2 is taken as the triplet in every method.", "BEB on Hartree–Fock's levels": 6.32, "BEB on G₀W₀'s levels": 7.74}, {"member": "WOF2", "BEB on Hartree–Fock's levels": 7.14, "BEB on G₀W₀'s levels": 8.42}, {"member": "WO2F2", "BEB on Hartree–Fock's levels": 7.63, "BEB on G₀W₀'s levels": 9.15}], "agreement": {"BEB on G₀W₀'s levels against BEB on Hartree–Fock's levels": {"on_each_member's_sign": {"agree": 3, "disagree": 0}, "on_each_pair's_order": {"agree": 3, "disagree": 0}, "mean_difference": 1.41, "mean_absolute_difference_as_percent_of_the_mean_size": 20.0, "mean_absolute_difference_in_changes_between_members_as_percent_of_their_mean_size": 18.3}}}, {"quantity": "the mean static electronic polarisability, in Å³", "methods_and_checks": ["ωB97M-V without its VV10 term, in PySCF, with all electrons in x2c-TZVPPall and diffuse functions. The polarisability is the electronic part alone, from the dipole in small static fields. The check that follows covers only the members that are marked as within it. On 16 measured polarisabilities (of hydrides, halides, three metallocenes and OsO4), ωB97M-V is off by a mean of 0.31 Å³ (3.6%), which passes the limit of 6% that was set beforehand, as do its trends."], "members": [{"member": "WF2", "note": "The methods disagree on the spin of WF2: the singlet is lower in r²SCAN-D4, by up to 0.13 eV. The relaxed WF2 is taken as the triplet in every method. The methods disagree on the spin of WF2: the quintet is lower in r²SCAN-D4, by up to 0.09 eV. The relaxed WF2 is taken as the triplet in every method.", "ωB97M-V": 7.38}, {"member": "WOF2", "ωB97M-V": 6.58}, {"member": "WO2F2", "ωB97M-V": 6.17}]}]}